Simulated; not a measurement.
{"formula": "Sc2CS", "space_group": "P6_3/mmc", "property": "orbital make-up of the electronic states", "method": {"name": "r²SCAN, with Löwdin's projections of the states", "program": "our DFT code", "known_error": "In our tests on 61 crystals, our DFT code and VASP agreed within 0.05 eV on a centre and 1 point on a share nine times in ten, but another choice of orbitals often changes a share by 10 to 60% of itself, and typically moves a centre by 0.1 eV, or by 0.3 for an early metal's d and 0.7 for a metal's p."}, "notes": ["Our DFT code projects the states on free atoms' orbitals, made orthogonal by Löwdin's method, and our own script averages over energy, so counts and shares are approximate.", "A shell's centre is the mean energy of the middle 80% of its filled states, over all its element's atoms, and its marks are the means around their 10% and 90% points. Its count includes its share of the bonds, so a formally empty shell has one too.", "Energies are from the Fermi level, and states are counted down to −17 eV. A shell may have gaps between its marks, so its centre is a mean and needn't be a level. Weight in a distant band can pull a mark far out, and the centre too.", "Densities of states are of both spins, and are converged to about 5%, except beside narrow peaks and in dips. Those at the Fermi level are averaged over about 0.1 eV, so beside a steep edge they take in its tail.", "The rest of the states lies in shells that aren't named, such as most elements' outer s, or in no orbital, as between the atoms. Most metals' empty p shells aren't projected on, so their neighbours' counts and shares take in part of that weight.", "The d shell of Sc is wide enough to take in part of the neighbours' states, so its weight in the filled states and at the Fermi level can be too high."], "caution": "The crystal's structure or ground state is in some doubt; see the notes after the results.", "values": {"filled_shells": {"Sc 3d": {"electrons_per_atom": 1.7, "centre_eV": null, "lower_mark_eV": null, "upper_mark_eV": -1.1}, "C 2p": {"electrons_per_atom": 3.6, "centre_eV": -1.66, "lower_mark_eV": -2.9, "upper_mark_eV": -1.0}, "S 3p": {"electrons_per_atom": 4.8, "centre_eV": -3.8, "lower_mark_eV": -5.2, "upper_mark_eV": -2.0}}, "states_at_the_fermi_level_per_eV_per_atom": 0.015, "mean_states_per_eV_per_atom_in_ranges_from_the_fermi_level": {"−1.5 to 0 eV": 0.54, "−0.3 to 0 eV": 0.018, "0 to 0.3 eV": 0.041, "0 to 1.5 eV": 0.24}, "shares_at_the_fermi_level_percent": {"Sc 3d": 69, "C 2p": 14, "S 3p": 13, "the rest": 4}, "states_at_the_fermi_level_per_eV_per_atom_of_its_element": {"Sc 3d": 0.021, "C 2p": 0.009, "S 3p": 0.008}}, "structure": {"cell": {"a": 3.448, "c": 11.925}, "sites": [["Sc", "4f", "1/3", "2/3", 0.6024], ["C", "2a", 0, 0, 0], ["S", "2c", "1/3", "2/3", 0.25]], "relaxed_in": "r²SCAN", "starting_structure": "a calculated one from the Open Quantum Materials Database"}, "ground_state": {"method": "r²SCAN", "program": "our DFT code", "energy_above_hull_meV_per_atom": 7, "magnetic_order": "none"}, "notes_on_the_results": {"notes": ["Part of Sc 3d lies far down, among the s bands, which pull its lower mark down to −8.7 eV, and can pull its centre too, which comes out at −2.79 eV, so neither is given as a value.", "Within 1.5 eV of the Fermi level the density of states, per eV and atom and averaged over about 0.1 eV, is highest (1.68) at −1.45 eV. It stays above half of that from −1.58 to −1.07 eV, which reaches beyond those 1.5 eV. Within 1.5 eV of the Fermi level it is lowest (0.009) at −0.05 eV.", "The remaining notes are on the crystal's structure and ground state.", "The crystal lies 7 meV per atom above another structure of this formula, one from Alexandria in space group R-3m.", "The ground state's bands, in r²SCAN, touch or overlap only slightly, and that functional can close a real gap."]}, "run_times": {"this_property": ["Our DFT code, r²SCAN single point with density of states (8 atoms, 432 k-points, 2,904-point k-mesh for the density of states): 23 s on 4 vCPUs (AMD EPYC)."]}}